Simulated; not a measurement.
{"formula": "In5Ga4Sn", "space_group": "Cm", "property": "orbital make-up of the electronic states", "method": {"name": "r²SCAN, with Löwdin's projections of the states", "program": "our DFT code", "known_error": "In our tests on 61 crystals, our DFT code and VASP agreed within 0.05 eV on a centre and 1 point on a share nine times in ten, but another choice of orbitals often changes a share by 10 to 60% of itself, and typically moves a centre by 0.1 eV, or by 0.3 for an early metal's d and 0.7 for a metal's p."}, "notes": ["Our DFT code projects the states on free atoms' orbitals, made orthogonal by Löwdin's method, and our own script averages over energy, so counts and shares are approximate.", "A shell's centre is the mean energy of the middle 80% of its filled states, over all its element's atoms, and its marks are the means around their 10% and 90% points. Its count includes its share of the bonds, so a formally empty shell has one too.", "Energies are from the Fermi level, and states are counted down to −17 eV. A shell may have gaps between its marks, so its centre is a mean and needn't be a level. Weight in a distant band can pull a mark far out, and the centre too.", "Densities of states are of both spins, and are converged to about 5%, except beside narrow peaks and in dips. Those at the Fermi level are averaged over about 0.1 eV, so beside a steep edge they take in its tail.", "The rest of the states lies in shells that aren't named, such as most elements' outer s, or in no orbital, as between the atoms.", "These states are calculated without spin–orbit coupling, which would split In 5p and Sn 5p.", "The remaining notes are on the crystal's structure and ground state.", "r²SCAN puts grey tin, the reference for Sn, about 0.1 eV per atom too far below white tin, the metal (against the real difference in Mehl et al., arXiv:2010.07168). So a metal's formation energy can be about 0.1 eV too high for each Sn atom, as our fit to measured intermetallics also finds, with a wide scatter. That changes its energy above the hull only where elemental Sn is a competing phase."], "caution": "The crystal's structure or ground state is in some doubt; see the notes after the results.", "values": {"filled_shells": {"In 5s": {"electrons_per_atom": 1.2, "centre_eV": -4.95, "lower_mark_eV": -8.9, "upper_mark_eV": -1.3}, "In 5p": {"electrons_per_atom": 1.7, "centre_eV": -3.73, "lower_mark_eV": -8.5, "upper_mark_eV": -0.6}, "Ga 4s": {"electrons_per_atom": 1.2, "centre_eV": -5.68, "lower_mark_eV": -9.4, "upper_mark_eV": -1.5}, "Ga 4p": {"electrons_per_atom": 1.9, "centre_eV": -3.61, "lower_mark_eV": -8.2, "upper_mark_eV": -0.6}, "Sn 5s": {"electrons_per_atom": 1.5, "centre_eV": -6.84, "lower_mark_eV": -9.7, "upper_mark_eV": -2.2}, "Sn 5p": {"electrons_per_atom": 2.4, "centre_eV": -2.92, "lower_mark_eV": -7.1, "upper_mark_eV": -0.5}}, "states_at_the_fermi_level_per_eV_per_atom": 0.39, "mean_states_per_eV_per_atom_in_ranges_from_the_fermi_level": {"−1.5 to 0 eV": 0.41, "−0.3 to 0 eV": 0.39, "0 to 0.3 eV": 0.42, "0 to 1.5 eV": 0.45}, "shares_at_the_fermi_level_percent": {"In 5p": 34, "Ga 4p": 31, "In 5s": 12, "Sn 5p": 11, "Ga 4s": 8, "Sn 5s": 2, "the rest": 2}, "states_at_the_fermi_level_per_eV_per_atom_of_its_element": {"In 5s": 0.092, "In 5p": 0.27, "Ga 4s": 0.08, "Ga 4p": 0.3, "Sn 5s": 0.064, "Sn 5p": 0.42}}, "structure": {"cell": {"a": 13.861, "b": 3.601, "c": 11.57, "beta": 55.84}, "sites": [["In", "2a", 0, 0, 0], ["In", "2a", 0.1145, 0, 0.6822], ["In", "2a", 0.186, 0, 0.3823], ["In", "2a", 0.3986, 0, 0.7628], ["In", "2a", 0.5801, 0, 0.1744], ["Ga", "2a", 0.4898, 0, 0.4685], ["Ga", "2a", 0.6995, 0, 0.8546], ["Ga", "2a", 0.8164, 0, 0.5747], ["Ga", "2a", 0.8784, 0, 0.3095], ["Sn", "2a", 0.2931, 0, 0.0725]], "relaxed_in": "r²SCAN", "starting_structure": "a calculated one from the Alexandria database"}, "ground_state": {"method": "r²SCAN", "program": "our DFT code", "energy_above_hull_meV_per_atom": 91, "magnetic_order": "none"}, "notes_on_the_results": {"notes": ["Within 1.5 eV of the Fermi level the density of states, per eV and atom and averaged over about 0.1 eV, is highest (0.48) at +1.40 eV. Within 1.5 eV of the Fermi level it is lowest (0.39) at the Fermi level.", "The remaining notes are on the crystal's structure and ground state.", "The crystal's relaxation moved far from the starting structure."]}, "run_times": {"this_property": ["Our DFT code, r²SCAN single point with density of states (10 atoms, 10×10×10 k-mesh, 19×19×19 k-mesh for the density of states): 8.1 min on 16 vCPUs (AMD EPYC)."]}}